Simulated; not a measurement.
{"formula": "VWPt2", "space_group": "Cmmm", "property": "altermagnetism and spin splitting", "method": {"name": "r²SCAN", "program": "dft", "known_error": "Its classing of a given order agreed with a second analysis for all 137 antiferromagnets in our tests, so it is as sure as the calculated order and structure."}, "notes": ["The values leave out spin–orbit coupling.", "The remaining notes are on the crystal's structure and ground state.", "r²SCAN can give a metal moments that are too large, or that the real one lacks, and can choose the wrong order."], "values": {"is_altermagnet": false, "largest_spin_moment_within_a_sphere_μB": 1.26}, "structure": {"cell": {"a": 5.408, "b": 8.074, "c": 2.711}, "sites": [["V", "2a", 0, 0, 0], ["W", "2b", 0.5, 0, 0], ["Pt", "4f", 0.25, 0.25, 0.5]], "relaxed_in": "r²SCAN", "starting_structure": "a calculated one from the Alexandria database"}, "ground_state": {"method": "r²SCAN", "program": "dft", "energy_above_hull_meV_per_atom": 50, "magnetic_order": "antiferromagnetic"}, "notes_on_the_results": {"notes": ["In the calculated order, spins are opposed in all of the V–V pairs at 2.71 Å. The real crystal's pattern can be another.", "It isn't an altermagnet, since a translation takes one spin's atoms to the other's, which makes the two spins' bands the same at every k-point. None of the orders that were searched is one."]}}